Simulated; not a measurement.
{"formula": "La3ZnGa2", "space_group": "P-3m1", "property": "magnetic ground state among collinear orders", "method": {"name": "r²SCAN", "program": "dft", "known_error": "On metals with no moment on V to Ni or in an f shell in our tests, it told rightly whether a magnet has a net moment or is an antiferromagnet in 4 of 7, gave moments to 7 of 18 that have no magnetic order, and made weak magnets' moments several times too large. Its competing phases and elements may have used any of our builds. Put on one zero, their energies agreed within 0.13 meV per atom in nine of ten, but about one magnetic run in fifty ended in another state."}, "structure": {"cell": {"a": 5.334, "c": 13.062}, "sites": [["La", "2c", 0, 0, 0.2491], ["La", "2d", "1/3", "2/3", 0.0816], ["La", "2d", "1/3", "2/3", 0.582], ["Zn", "2d", "1/3", "2/3", 0.3308], ["Ga", "1a", 0, 0, 0], ["Ga", "1b", 0, 0, 0.5], ["Ga", "2d", "1/3", "2/3", 0.8274]], "relaxed_in": "r²SCAN", "starting_structure": "a calculated one from the Alexandria database"}, "values": {"magnetic_order": "none", "kind_of_order_is_decided_in_this_method": true, "net_moment_μB_per_formula_unit": 0.0}, "ground_state": {"method": "r²SCAN", "program": "dft", "energy_above_hull_meV_per_atom": 41}, "notes_on_the_results": {"notes": ["No lower state came from starting with parallel or opposed spins."]}}